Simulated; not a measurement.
{"formula": "SrHfSi3O9", "space_group": "P-6c2", "property": "point defect", "of": {"defect": "interstitial H"}, "method": {"name": "r²SCAN supercell at one k-point, searched from several starting structures in PBEsol, corrected for its size, and set against HSE06's band edges", "program": "VASP 6.6.1, with our DFT code for the band edges and the permittivity, and pydefect 0.10.1 for the correction", "known_error": "Hydrogen's levels were 0.07 eV from measured ones on average in eight semiconductors, though in wide gaps it came out deep where a shallow state is also seen; formation energies were 0.5 eV off for Schottky and Frenkel pairs, nearly all in halides, and a like calculation of neutral oxygen vacancies was 0.8 eV off."}, "notes": ["Charges from +1 to −1 were calculated, in a supercell of 84 atoms whose images lie 10.0 Å apart. There, at one mean-value k-point, away from Γ, VASP relaxed twelve defect structures with PBEsol, and then, with r²SCAN, the best at each charge that the defect held. A relaxation stops, often at its first step in the second functional, once it is predicted to gain under 4 meV more in the first or 8 meV in the second, and that gain is counted. One that runs out of steps may have up to 50 meV left. The size correction (after Kumagai and Oba) uses a static permittivity of 8.3.", "Only its likeliest places were calculated, so a lower one may have been missed. Only the nearest neighbours are listed, so longer bonds may be left out. HSE06 often makes so wide a gap too narrow, by a few tenths of an eV or, in the widest, by over 2 eV, so levels may lie further from one edge or both than is given, and one just inside the true gap may be missed. The edges' error also passes into the formation energies of charged states, and of those with a shallow or localised carrier.", "The remaining notes are on the crystal's structure and ground state.", "The gap in r²SCAN is typically 20 to 30% too narrow, by our tests."], "structure": {"cell": {"a": 6.622, "c": 10.036}, "sites": [["Sr", "2a", 0, 0, 0], ["Hf", "2c", "1/3", "2/3", 0], ["Si", "6k", 0.4333, 0.052, 0.25], ["O", "6k", 0.419, 0.2912, 0.25], ["O", "12l", 0.0877, 0.394, 0.1157]], "relaxed_in": "r²SCAN", "starting_structure": "a guess, made by putting other elements into another crystal's structure, and relaxing or resizing it with learned potentials"}, "values": {"host_band_gap_eV": 6.54, "stable_charges": [1, -1], "transition_levels": [{"charges": "+1/-1", "above_valence_band_eV": 4.24, "below_conduction_band_eV": 2.3}], "formation_energy_with_fermi_level_at_valence_band_top_eV": {"+1": -2.13, "0": 3.07, "-1": 6.35}, "formation_energy_with_fermi_level_in_mid_gap_eV": 1.14, "growth_for_these_energies": {"favours_the_defect": "most", "chemical_potentials_from_elements_at_0_K_eV": {"H": -0.71}, "in_equilibrium_with": ["H₂ gas at 1000 K and 1 bar"]}}, "ground_state": {"method": "r²SCAN", "program": "our DFT code", "energy_above_hull_meV_per_atom": 2, "magnetic_order": "none"}, "notes_on_the_results": {"notes": ["Aligned by the mean electrostatic potential, HSE06's valence-band top lies 0.81 eV below r²SCAN's, and its conduction-band bottom 0.33 eV above r²SCAN's, whose gap is 5.40 eV with the supercell's settings. These values leave out spin–orbit coupling, which hardly changes the ground state's gap. Unless it is said below, a deep level stays put while those edges move, so its depth changes by that edge's shift.", "The level (+1/−1) takes more than one electron at once (negative U), and there the charge 0 lies 0.97 eV higher.", "At a charge of +1, it has 1 O at 1.06 Å. At a charge of −1, it has 2 Sr at 2.28 Å, 3 O at 2.53 Å and 3 Si at 2.68 Å.", "H₂ is taken as no richer than at 1000 K and 1 bar, and all else is at 0 K. Steam and hydrogen's other gaseous compounds are counted only as solids at 0 K, so in a crystal that hydrogen reduces easily the true formation energy is higher. With the Fermi level less than 2.13 eV above the valence-band top, or less than 0.20 eV below the conduction-band bottom, its energy is below zero, so it would form until it had pushed the Fermi level back."]}, "run_times": {"this_property": ["Our DFT code, r²SCAN single point (28 atoms, 48 k-points): 16 s on 4 vCPUs (Intel Xeon).", "Our DFT code, HSE06 single point with band energies (28 atoms, 18 k-points, bands at 1 k-point): 89 s on 16 vCPUs (Intel Xeon).", "Our DFT code, r²SCAN single point with band energies (28 atoms, 75 k-points, bands at 4 k-points): 23 s on 4 vCPUs (Intel Xeon).", "Our DFT code, r²SCAN DFPT Γ-point phonons, permittivity and Born charges with their ground state (28 atoms, 48 k-points, further k-points of its own for the field's response): 80 s on 16 vCPUs (AMD EPYC).", "pydefect, finite-size charge corrections, 12 runs: 2 to 4 s each on 4 vCPUs (AMD EPYC), summing to 34 s.", "Its runs, timed or not, include those on the perfect crystal, and any on an element, but not those behind its hull of competing phases."]}}